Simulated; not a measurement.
{"material": "CaSnO₃/SrTiO₃ on SrTiO₃(001)", "family": "junctions of perovskite oxides", "design": {"substrate": "SrTiO3", "face": "001", "first": "CaSnO3", "second": "SrTiO3"}, "junction": "CaSnO₃/SrTiO₃ on SrTiO₃(001)", "structure": "perovskite", "substrate": "SrTiO₃", "face": "(001)", "method": {"program": "dft", "version": "0.2.0 for most permittivities and relaxations of superlattices", "settings": "PAW at 520 eV. Each layer is relaxed in r²SCAN as a strained bulk crystal. Its band edges are those of a dielectric-dependent hybrid, which is PBE0 with its share of exact exchange set once to the inverse of the layer's electronic permittivity in r²SCAN. r²SCAN adds the shifts from a finer k-mesh and from spin–orbit coupling. The potentials at the atoms of an r²SCAN superlattice line up the two layers, whose middles are held while the interfaces relax, and the barriers are the mean of its two interfaces'."}, "check_against_measurements": {"summary": "The barrier for holes was compared with five measured junctions (Schafranek et al., 2011; Treske et al., 2015; Baniecki et al., 2017; Kim et al., 2019; Hoffmann et al., 2026), which are too few for a verdict. Two of the five are photoemission values that their authors think 0.3 and 0.4 eV too small, and two more junctions were left out since laboratories disagree. Its mean error was 0.58 eV in a value, more than the measured values' mean size of 0.34 eV, and 0.43 eV in a change between two junctions, which beats predicting no change (0.73 eV) only through one of the five. Two barriers calculated as 1.1 eV were measured as 0.16 and 0.30 eV, and one calculated as −0.54 eV as 0.15 eV. HSE06, which hadn't been chosen beforehand, did better on the same five, with 0.37 eV in a value and 0.16 eV in a change. The barrier for electrons did worse than predicting no change, with a mean error of 1.2 eV on six junctions, whose values were derived from valence offsets and gaps, or from tunnelling fits that their authors call underestimates (Kim et al., 2017 and 2019; Cho et al., 2021). Alloys and the gaps are unchecked.", "properties": {"barrier for holes": {"bar": "missed, with too few cases, an error in a change of 0.43 eV, against a bar of 0.35 and 0.73 for predicting no change, and an error in a value of 0.58 eV, against a bar of 0.17", "least_change_taken_as_resolved": "0.75 eV"}}, "failed": {"barrier for electrons": "an error in a change of 0.83 eV, against a bar of 0.13 and 0.27 for predicting no change"}}, "warnings": "An alloy is one small ordered cell, the interfaces are undoped, and the atoms don't vibrate. Whether a layer could be grown, or would relax its strain, separate or take another structure, is untested. Each bulk layer keeps a centre of inversion, so a ferroelectric is calculated unpolarised. The superlattice's free planes can polarise. In five junctions with a titanate, barring their moves in the plane changed the r²SCAN line-up by up to 0.05 eV. Relaxed in the DFT code's r²SCAN, eleven alloys' lattice constants lay from 0.1% below to 0.8% above the interpolated ones, so an alloy's strains can be out by that much. Two B cations in equal amounts are in rock-salt order, whose gap may be far from a random alloy's. The layers share an AO plane at one interface and a BO₂ plane at the other, and the barriers are the mean of the two. Those planes leave no charge even where the cations' valences differ, so any electron gas is left out.", "definitions": "The barrier for electrons is the second layer's conduction edge less the first's, and that for holes is the first's valence edge less the second's. Of the four methods, the last is the result, and the only one that the check against measurements speaks of. The substrate only sets the lattice in the plane. Strain is positive under tension, against a lattice that in an alloy is interpolated linearly between calculated ones.", "barriers_from_the_first_layer_into_the_second_eV": {"r²SCAN": {"electrons": -0.608, "holes": -0.521}, "HSE06": {"electrons": -0.37, "holes": -0.631}, "dielectric-dependent hybrid": {"electrons": -0.62, "holes": -1.107}, "that hybrid with spin–orbit coupling": {"electrons": -0.633, "holes": -1.109}}, "calculated_alignment": "straddling (type I)", "layers": [{"material": "CaSnO₃", "is_an_ordered_model_of_an_alloy": false, "strains_along_the_cell_vectors_in_the_plane_percent": [-1.23, -1.23], "principal_strains_in_the_plane_percent": [-1.23, -1.23], "strain_along_the_growth_percent": 0.82, "mean_bonds_A": {"Sn–O": 2.053}, "mean_B_O_B_angles_degrees": {"in the plane": 146.3, "across the plane": 147.1}, "electronic_permittivity_r2scan": 3.89, "share_of_exact_exchange": 0.257, "orbitals_of_the_edges_r2scan": {"valence": {"O 2p": 0.989, "Sn 4d": 0.005, "Ca 3p": 0.006}, "conduction": {"O 2s": 0.253, "O 2p": 0.213, "Sn 5s": 0.388, "Ca 3s": 0.007, "Ca 4s": 0.139}}, "gap_eV": {"r²SCAN": 3.435, "HSE06": 4.385, "dielectric-dependent hybrid": 5.185, "that hybrid with spin–orbit coupling": 5.189}, "structure_before_relaxing_A": {"symbols": ["O", "O", "O", "O", "O", "O", "O", "O", "O", "O", "O", "O", "Sn", "Sn", "Sn", "Sn", "Ca", "Ca", "Ca", "Ca"], "cell": [[5.524, 0.0, 0.0], [0.0, 5.524, 0.0], [0.0, 0.0, 7.968127]], "positions": [[1.2429, 1.5191, -0.199221], [4.0049, 1.2429, 0.199221], [1.5191, 4.2811, -0.199221], [4.2811, 4.0049, 0.199221], [0.276176, 0.0, 1.992032], [2.485824, 2.762, 1.992032], [1.2429, 1.5191, 4.183284], [4.0049, 1.2429, 3.784843], [1.5191, 4.2811, 4.183284], [4.2811, 4.0049, 3.784843], [-0.276176, 0.0, 5.976095], [3.038176, 2.762, 5.976095], [0.0, 0.0, 0.0], [2.762, 2.762, 0.0], [0.0, 0.0, 3.984064], [2.762, 2.762, 3.984064], [2.762, 0.0, 1.992032], [0.0, 2.762, 1.992032], [2.762, 0.0, 5.976095], [0.0, 2.762, 5.976095]]}, "structure_after_relaxing_A": {"symbols": ["O", "O", "O", "O", "O", "O", "O", "O", "O", "O", "O", "O", "Sn", "Sn", "Sn", "Sn", "Ca", "Ca", "Ca", "Ca"], "cell": [[5.524, 0.0, 0.0], [0.0, 5.524, 0.0], [0.0, 0.0, 7.974237]], "positions": [[1.088994, 1.664017, 7.544875], [3.850994, 1.097983, 0.429362], [1.673006, 4.426017, 7.544875], [4.435006, 3.859983, 0.429362], [0.55669, 0.193987, 1.993559], [2.20531, 2.955987, 1.993559], [1.088994, 1.664017, 4.41648], [3.850994, 1.097983, 3.557757], [1.673006, 4.426017, 4.41648], [4.435006, 3.859983, 3.557757], [4.96731, -0.193987, 5.980678], [3.31869, 2.568013, 5.980678], [0.0, 0.0, 0.0], [2.762, 2.762, 0.0], [0.0, 0.0, 3.987119], [2.762, 2.762, 3.987119], [2.826311, -0.269662, 1.993559], [-0.064311, 2.492338, 1.993559], [2.697689, 0.269662, 5.980678], [0.064311, 3.031662, 5.980678]]}}, {"material": "SrTiO₃", "is_an_ordered_model_of_an_alloy": false, "strains_along_the_cell_vectors_in_the_plane_percent": [0.0, 0.0], "principal_strains_in_the_plane_percent": [0.0, 0.0], "strain_along_the_growth_percent": -0.07, "mean_bonds_A": {"Ti–O": 1.955}, "mean_B_O_B_angles_degrees": {"in the plane": 174.8, "across the plane": 172.7}, "electronic_permittivity_r2scan": 5.65, "share_of_exact_exchange": 0.177, "orbitals_of_the_edges_r2scan": {"valence": {"O 2p": 0.995, "Ti 3d": 0.005}, "conduction": {"Ti 3d": 1.0}}, "gap_eV": {"r²SCAN": 2.306, "HSE06": 3.384, "dielectric-dependent hybrid": 3.457, "that hybrid with spin–orbit coupling": 3.447}, "structure_before_relaxing_A": {"symbols": ["O", "O", "O", "O", "O", "O", "O", "O", "O", "O", "O", "O", "Ti", "Ti", "Ti", "Ti", "Sr", "Sr", "Sr", "Sr"], "cell": [[5.524, 0.0, 0.0], [0.0, 5.524, 0.0], [0.0, 0.0, 7.812]], "positions": [[1.2429, 1.5191, -0.195303], [4.0049, 1.2429, 0.195303], [1.5191, 4.2811, -0.195303], [4.2811, 4.0049, 0.195303], [0.276196, 0.0, 1.953], [2.485804, 2.762, 1.953], [1.2429, 1.5191, 4.101303], [4.0049, 1.2429, 3.710697], [1.5191, 4.2811, 4.101303], [4.2811, 4.0049, 3.710697], [-0.276196, 0.0, 5.859], [3.038196, 2.762, 5.859], [0.0, 0.0, 0.0], [2.762, 2.762, 0.0], [0.0, 0.0, 3.906], [2.762, 2.762, 3.906], [2.762, 0.0, 1.953], [0.0, 2.762, 1.953], [2.762, 0.0, 5.859], [0.0, 2.762, 5.859]]}, "structure_after_relaxing_A": {"symbols": ["O", "O", "O", "O", "O", "O", "O", "O", "O", "O", "O", "O", "Ti", "Ti", "Ti", "Ti", "Sr", "Sr", "Sr", "Sr"], "cell": [[5.524, 0.0, 0.0], [0.0, 5.524, 0.0], [0.0, 0.0, 7.806598]], "positions": [[1.380011, 1.382032, 7.718395], [4.142011, 1.379968, 0.088204], [1.381989, 4.144032, 7.718395], [4.143989, 4.141968, 0.088204], [0.123908, 0.000296, 1.95165], [2.638092, 2.762296, 1.95165], [1.380011, 1.382032, 3.991503], [4.142011, 1.379968, 3.815095], [1.381989, 4.144032, 3.991503], [4.143989, 4.141968, 3.815095], [5.400092, -0.000296, 5.854949], [2.885908, 2.761704, 5.854949], [0.0, -0.0, -0.0], [2.762, 2.762, -0.0], [0.0, -0.0, 3.903299], [2.762, 2.762, 3.903299], [2.764419, -0.000317, 1.95165], [-0.002419, 2.761683, 1.95165], [2.759581, 0.000317, 5.854949], [0.002419, 2.762317, 5.854949]]}}], "superlattice": {"thicknesses_A": {"CaSnO₃": 21.9, "SrTiO₃": 25.4}, "atoms_held": [1, 3, 6, 8, 11, 14, 17, 20, 23, 26, 29, 31, 34, 36, 39, 42, 45, 48, 51, 53, 56, 59, 63, 66, 70, 73, 76, 79, 82, 85, 89, 92, 95, 98, 102, 105, 108, 111, 115, 118], "structure_before_relaxing_A": {"symbols": ["O", "O", "O", "O", "O", "O", "O", "O", "O", "O", "O", "O", "O", "O", "O", "O", "O", "O", "O", "O", "O", "O", "O", "O", "O", "O", "O", "O", "O", "O", "O", "O", "O", "Sn", "Sn", "Sn", "Sn", "Sn", "Sn", "Sn", "Sn", "Sn", "Sn", "Sn", "Ca", "Ca", "Ca", "Ca", "Ca", "Ca", "Ca", "Ca", "Ca", "Ca", "Ca", "O", "O", "O", "O", "O", "O", "O", "O", "O", "O", "O", "O", "O", "O", "O", "O", "O", "O", "O", "O", "O", "O", "O", "O", "O", "O", "O", "O", "O", "O", "O", "O", "O", "O", "O", "O", "O", "O", "O", "Ti", "Ti", "Ti", "Ti", "Ti", "Ti", "Ti", "Ti", "Ti", "Ti", "Ti", "Ti", "Ti", "Sr", "Sr", "Sr", "Sr", "Sr", "Sr", "Sr", "Sr", "Sr", "Sr", "Sr", "Sr", "Sr"], "cell": [[5.524, 0.0, 0.0], [0.0, 5.524, 0.0], [0.0, 0.0, 47.300595]], "positions": [[1.088994, 1.664017, 46.871233], [1.088994, 1.664017, 7.544875], [1.088994, 1.664017, 15.519112], [3.850994, 1.097983, 8.403599], [3.850994, 1.097983, 16.377836], [1.673006, 4.426017, 46.871233], [1.673006, 4.426017, 7.544875], [1.673006, 4.426017, 15.519112], [4.435006, 3.859983, 8.403599], [4.435006, 3.859983, 16.377836], [0.55669, 0.193987, 1.993559], [0.55669, 0.193987, 9.967796], [0.55669, 0.193987, 17.942033], [2.20531, 2.955987, 1.993559], [2.20531, 2.955987, 9.967796], [2.20531, 2.955987, 17.942033], [1.088994, 1.664017, 4.41648], [1.088994, 1.664017, 12.390717], [1.088994, 1.664017, 20.364954], [3.850994, 1.097983, 3.557757], [3.850994, 1.097983, 11.531994], [3.850994, 1.097983, 19.506231], [1.673006, 4.426017, 4.41648], [1.673006, 4.426017, 12.390717], [1.673006, 4.426017, 20.364954], [4.435006, 3.859983, 3.557757], [4.435006, 3.859983, 11.531994], [4.435006, 3.859983, 19.506231], [4.96731, 5.330013, 5.980678], [4.96731, 5.330013, 13.954915], [3.31869, 2.568013, 5.980678], [3.31869, 2.568013, 13.954915], [3.31869, 2.568013, 21.929152], [0.0, 0.0, -0.0], [0.0, 0.0, 7.974237], [0.0, 0.0, 15.948474], [2.762, 2.762, 7.974237], [2.762, 2.762, 15.948474], [0.0, 0.0, 3.987119], [0.0, 0.0, 11.961356], [0.0, 0.0, 19.935593], [2.762, 2.762, 3.987119], [2.762, 2.762, 11.961356], [2.762, 2.762, 19.935593], [2.826311, 5.254338, 1.993559], [2.826311, 5.254338, 9.967796], [2.826311, 5.254338, 17.942033], [5.459689, 2.492338, 1.993559], [5.459689, 2.492338, 9.967796], [5.459689, 2.492338, 17.942033], [2.697689, 0.269662, 5.980678], [2.697689, 0.269662, 13.954915], [0.064311, 3.031662, 5.980678], [0.064311, 3.031662, 13.954915], [0.064311, 3.031662, 21.929152], [1.380011, 1.382032, 23.792598], [1.380011, 1.382032, 31.599196], [1.380011, 1.382032, 39.405794], [4.142011, 1.379968, 23.969005], [4.142011, 1.379968, 31.775603], [4.142011, 1.379968, 39.582201], [4.142011, 1.379968, 0.088204], [1.381989, 4.144032, 23.792598], [1.381989, 4.144032, 31.599196], [1.381989, 4.144032, 39.405794], [4.143989, 4.141968, 23.969005], [4.143989, 4.141968, 31.775603], [4.143989, 4.141968, 39.582201], [4.143989, 4.141968, 0.088204], [0.123908, 0.000296, 25.832451], [0.123908, 0.000296, 33.639049], [0.123908, 0.000296, 41.445647], [2.638092, 2.762296, 25.832451], [2.638092, 2.762296, 33.639049], [2.638092, 2.762296, 41.445647], [1.380011, 1.382032, 27.872304], [1.380011, 1.382032, 35.678902], [1.380011, 1.382032, 43.4855], [4.142011, 1.379968, 27.695896], [4.142011, 1.379968, 35.502494], [4.142011, 1.379968, 43.309092], [1.381989, 4.144032, 27.872304], [1.381989, 4.144032, 35.678902], [1.381989, 4.144032, 43.4855], [4.143989, 4.141968, 27.695896], [4.143989, 4.141968, 35.502494], [4.143989, 4.141968, 43.309092], [5.400092, 5.523704, 21.929152], [5.400092, 5.523704, 29.73575], [5.400092, 5.523704, 37.542348], [5.400092, 5.523704, 45.348946], [2.885908, 2.761704, 29.73575], [2.885908, 2.761704, 37.542348], [2.885908, 2.761704, 45.348946], [0.0, 0.0, 23.880801], [0.0, 0.0, 31.687399], [0.0, 0.0, 39.493997], [2.762, 2.762, 23.880801], [2.762, 2.762, 31.687399], [2.762, 2.762, 39.493997], [2.762, 2.762, -0.0], [0.0, 0.0, 27.7841], [0.0, 0.0, 35.590698], [0.0, 0.0, 43.397296], [2.762, 2.762, 27.7841], [2.762, 2.762, 35.590698], [2.762, 2.762, 43.397296], [2.764419, 5.523683, 25.832451], [2.764419, 5.523683, 33.639049], [2.764419, 5.523683, 41.445647], [5.521581, 2.761683, 25.832451], [5.521581, 2.761683, 33.639049], [5.521581, 2.761683, 41.445647], [2.759581, 0.000317, 21.929152], [2.759581, 0.000317, 29.73575], [2.759581, 0.000317, 37.542348], [2.759581, 0.000317, 45.348946], [0.002419, 2.762317, 29.73575], [0.002419, 2.762317, 37.542348], [0.002419, 2.762317, 45.348946]]}, "structure_after_relaxing_A": {"symbols": ["O", "O", "O", "O", "O", "O", "O", "O", "O", "O", "O", "O", "O", "O", "O", "O", "O", "O", "O", "O", "O", "O", "O", "O", "O", "O", "O", "O", "O", "O", "O", "O", "O", "Sn", "Sn", "Sn", "Sn", "Sn", "Sn", "Sn", "Sn", "Sn", "Sn", "Sn", "Ca", "Ca", "Ca", "Ca", "Ca", "Ca", "Ca", "Ca", "Ca", "Ca", "Ca", "O", "O", "O", "O", "O", "O", "O", "O", "O", "O", "O", "O", "O", "O", "O", "O", "O", "O", "O", "O", "O", "O", "O", "O", "O", "O", "O", "O", "O", "O", "O", "O", "O", "O", "O", "O", "O", "O", "O", "Ti", "Ti", "Ti", "Ti", "Ti", "Ti", "Ti", "Ti", "Ti", "Ti", "Ti", "Ti", "Ti", "Sr", "Sr", "Sr", "Sr", "Sr", "Sr", "Sr", "Sr", "Sr", "Sr", "Sr", "Sr", "Sr"], "cell": [[5.524, 0.0, 0.0], [0.0, 5.524, 0.0], [0.0, 0.0, 47.300595]], "positions": [[1.1917, 1.637516, 47.098552], [1.088994, 1.664017, 7.544875], [1.091118, 1.661658, 15.502558], [3.850994, 1.097983, 8.403599], [3.846523, 1.099087, 16.386415], [1.666299, 4.342336, 47.098165], [1.673006, 4.426017, 7.544875], [1.669734, 4.427933, 15.525439], [4.435006, 3.859983, 8.403599], [4.432928, 3.864304, 16.384919], [0.525314, 0.171785, 2.03339], [0.55669, 0.193987, 9.967796], [0.538723, 0.219774, 17.935993], [2.28325, 2.902967, 1.974335], [2.20531, 2.955987, 9.967796], [2.209236, 2.931344, 17.929311], [1.089918, 1.657836, 4.419883], [1.088994, 1.664017, 12.390717], [1.032716, 1.714676, 20.371879], [3.83492, 1.080668, 3.550185], [3.850994, 1.097983, 11.531994], [3.831772, 1.09112, 19.579078], [1.663084, 4.411812, 4.412806], [1.673006, 4.426017, 12.390717], [1.679346, 4.447556, 20.230222], [4.436932, 3.850009, 3.540643], [4.435006, 3.859983, 11.531994], [4.407633, 3.876445, 19.540052], [4.95757, 5.322853, 5.986058], [4.96731, 5.330013, 13.954915], [3.323775, 2.562863, 5.980963], [3.31869, 2.568013, 13.954915], [3.173591, 2.743307, 21.96419], [0.016008, -0.025204, 0.064377], [0.0, 0.0, 7.974237], [-0.005286, 0.007902, 15.946095], [2.762, 2.762, 7.974237], [2.761029, 2.761375, 15.944233], [-0.015698, -0.001013, 4.005423], [0.0, 0.0, 11.961356], [0.010542, 0.003217, 19.923475], [2.768694, 2.756831, 3.990172], [2.762, 2.762, 11.961356], [2.729352, 2.755961, 19.926688], [2.815518, 5.265334, 1.933778], [2.826311, 5.254338, 9.967796], [2.814787, 5.251162, 17.96069], [5.472087, 2.520393, 1.941088], [5.459689, 2.492338, 9.967796], [5.452421, 2.516127, 17.964332], [2.687553, 0.266935, 5.973484], [2.697689, 0.269662, 13.954915], [0.069814, 3.027984, 5.980575], [0.064311, 3.031662, 13.954915], [0.020328, 2.97074, 22.079526], [1.252834, 1.48636, 23.678761], [1.380011, 1.382032, 31.599196], [1.414233, 1.330994, 39.392518], [4.053242, 1.281998, 24.065677], [4.142011, 1.379968, 31.775603], [4.179303, 1.400068, 39.591653], [3.89382, 1.189709, 0.333468], [1.462084, 4.201456, 23.736854], [1.381989, 4.144032, 31.599196], [1.344168, 4.095836, 39.392327], [4.217225, 4.053335, 24.099631], [4.143989, 4.141968, 31.775603], [4.109338, 4.165329, 39.591789], [4.342297, 3.876671, 0.338464], [0.198993, 0.016213, 25.835704], [0.123908, 0.000296, 33.639049], [0.157921, -0.009695, 41.446825], [2.578903, 2.732524, 25.83914], [2.638092, 2.762296, 33.639049], [2.606824, 2.752866, 41.440306], [1.41448, 1.3428, 27.914184], [1.380011, 1.382032, 35.678902], [1.3681, 1.390722, 43.51371], [4.175758, 1.396124, 27.685909], [4.142011, 1.379968, 35.502494], [4.143471, 1.37731, 43.251418], [1.359222, 4.105916, 27.893526], [1.381989, 4.144032, 35.678902], [1.397826, 4.152491, 43.516506], [4.122416, 4.158148, 27.66857], [4.143989, 4.141968, 35.502494], [4.147188, 4.136598, 43.252602], [5.214324, 5.367961, 21.974714], [5.389035, 5.514666, 29.737547], [5.400092, 5.523704, 37.542348], [5.282274, 5.498581, 45.32941], [2.902975, 2.764979, 29.737782], [2.885908, 2.761704, 37.542348], [2.993411, 2.735168, 45.356521], [-0.022395, 0.10705, 23.880667], [0.0, 0.0, 31.687399], [0.006543, 0.05129, 39.485105], [2.797467, 2.86481, 23.882232], [2.762, 2.762, 31.687399], [2.75929, 2.814269, 39.507491], [2.706564, 2.740968, 0.079311], [0.013756, 0.029842, 27.785609], [0.0, 0.0, 35.590698], [-0.005886, 0.081282, 43.376131], [2.763404, 2.78745, 27.783671], [2.762, 2.762, 35.590698], [2.776105, 2.844247, 43.424264], [2.770092, 5.545051, 25.879051], [2.764419, 5.523683, 33.639049], [2.765972, 5.576229, 41.432762], [5.537449, 2.787652, 25.865749], [5.521581, 2.761683, 33.639049], [5.52546, 2.814055, 41.432477], [2.736053, 0.152421, 22.024372], [2.765867, 0.003006, 29.748933], [2.759581, 0.000317, 37.542348], [2.75453, 0.095054, 45.287962], [0.003367, 2.767477, 29.745894], [0.002419, 2.762317, 37.542348], [0.001202, 2.846752, 45.290174]]}}, "run_times": ["r²SCAN relaxation of a strained layer in the DFT code, 2 runs (20 atoms): 25 to 44 s each on 16 vCPUs (AMD EPYC).", "r²SCAN bands and permittivity of a strained layer in the DFT code (20 atoms): 197 s on 16 vCPUs (Intel Xeon).", "r²SCAN, HSE06, dielectric-dependent hybrid and spin–orbit levels of a strained layer in the DFT code, 2 runs (20 atoms): 81 to 98 s each on 16 vCPUs (AMD EPYC).", "r²SCAN relaxation of a strained layer in the DFT code, 2 runs (20 atoms): 23 to 38 s each on 16 vCPUs (AMD EPYC).", "r²SCAN bands and permittivity of a strained layer in the DFT code (20 atoms): 263 s on 16 vCPUs (AMD EPYC).", "r²SCAN relaxation of the superlattice (120 atoms): 357 s on 16 vCPUs (Intel Xeon)."]}